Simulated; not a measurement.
{"formula": "CoPd9Cu2", "space_group": "P4/mmm", "property": "electric field gradients and quadrupole couplings", "method": {"name": "r²SCAN", "program": "our DFT code", "known_error": "In our tests on 74 crystals, none a known magnet or with a U, 83 quadrupole couplings lay typically 10% from the measured ones, but small ones can be far off, and in four salts with nearly degenerate d orbitals Fe's Mössbauer splittings were mostly 1.6 to 3 times too large."}, "notes": ["The gradients are for atoms at rest. Vzz is the tensor's principal value of largest size. A coupling is the size of eQVzz/h, for the isotope's tabulated quadrupole moment Q (Stone, IAEA, INDC(NDS)-0833, 2021). A site's number counts its element's sites in the structure's order.", "The gradients are those of the magnetic state, whose order, uneven filling of the orbitals or slight distortion can give a site a gradient or an asymmetry that the structure's symmetry forbids. Where it makes a site's atoms differ, the largest is given. An NQR line leaves out the hyperfine field of that order, which would split it.", "The remaining notes are on the crystal's structure and ground state.", "r²SCAN puts the magnetic metals Cr, Fe and Co too low in energy beside many of their compounds, so one that has been made can seem unstable, most of all where that element is among its competing phases.", "r²SCAN can give a metal moments that are too large, or that the real one lacks, and can choose the wrong order."], "caution": "Some of these results are doubtful; see the notes after them.", "values": {"sites": {"Co": {"Vzz_1e21_V_per_m2": -2.88, "asymmetry": 0.0, "isotope": "59Co", "quadrupole_coupling_size_MHz": 29.2, "highest_NQR_line_MHz": 6.26}, "Pd1": {"Vzz_1e21_V_per_m2": -1.31, "asymmetry": 0.0, "isotope": "105Pd", "quadrupole_coupling_size_MHz": 21.0, "highest_NQR_line_MHz": 6.29}, "Pd2": {"Vzz_1e21_V_per_m2": 0.69, "asymmetry": 0.49, "isotope": "105Pd", "quadrupole_coupling_size_MHz": 11.0, "highest_NQR_line_MHz": 3.16}, "Pd3": {"Vzz_1e21_V_per_m2": 1.06, "asymmetry": 0.0, "isotope": "105Pd", "quadrupole_coupling_size_MHz": 16.9, "highest_NQR_line_MHz": 5.08}, "Pd4": {"Vzz_1e21_V_per_m2": 0.71, "asymmetry": 0.83, "isotope": "105Pd", "quadrupole_coupling_size_MHz": 11.3, "highest_NQR_line_MHz": 3.08}, "Cu": {"Vzz_1e21_V_per_m2": -0.01}}}, "structure": {"cell": {"a": 3.843, "c": 11.534}, "sites": [["Co", "1a", 0, 0, 0], ["Pd", "1c", 0.5, 0.5, 0], ["Pd", "2e", 0, 0.5, 0.5], ["Pd", "2h", 0.5, 0.5, 0.3332], ["Pd", "4i", 0, 0.5, 0.1664], ["Cu", "2g", 0, 0, 0.3345]], "relaxed_in": "r²SCAN", "starting_structure": "a calculated one from the Alexandria database"}, "ground_state": {"method": "r²SCAN", "program": "our DFT code", "energy_above_hull_meV_per_atom": 17, "magnetic_order": "ferromagnetic", "kind_of_order_is_decided_in_this_method": false}, "notes_on_the_results": {"notes": ["At Cu, a coarser mesh of k-points changes the gradient by 279%.", "By Löwdin's projections, Cu's d orbitals hold 9.77 electrons, and dxy + dx²−y² − (dxz + dyz)/2 − dz² is 0.00, with z along the axis of Vzz. These counts move charge from anions to cations, so they compare only between sites with like neighbours, and to about 0.03 electron. A positive imbalance makes Vzz more positive, but uneven p orbitals, which aren't counted, often outweigh it.", "The gradient at Pd1, Pd2, Pd3 and Pd4 is what is left of large parts that cancel. In our repeats of gradients over 0.3 × 10²¹ V/m² that passed our other checks, our DFT code's and VASP's sizes differed by over a quarter at 3 of 36 sites of Pd and 12 of 55 of Pt.", "At Co, Pd1, Pd2, Pd3 and Pd4, a coarser mesh of k-points may change the gradient by up to a quarter, or by 0.04 × 10²¹ V/m² where it is small.", "At Cu the asymmetry comes out as 0.00, with Vzz along c, and 63Cu's coupling and highest NQR line as 0.033 and 0.017 MHz. Only Vzz is given as a value, and it shows only that the gradient is near zero, since in a metal so small a one may be mostly the k-mesh's noise.", "Where the asymmetry is near 1, Vzz's sign and axis say little.", "The remaining notes are on the crystal's structure and ground state.", "The magnetic order is undecided, since the lowest states are too close to rank with confidence."]}, "run_times": {"this_property": ["Our DFT code, r²SCAN single point with electric field gradients, 2 runs (12 atoms, spin-polarised): 25 s (486 k-points) and 98 s (1,152 k-points) on 16 vCPUs (AMD EPYC).", "Our DFT code, r²SCAN single point (12 atoms, 1,024 k-points, spin-polarised): 60 s on 16 vCPUs (AMD EPYC).", "Together these used 49 vCPU-minutes."]}}